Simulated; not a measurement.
{"formula": "In6WO12", "space_group": "R-3", "property": "effective masses", "method": {"name": "r²SCAN without spin–orbit coupling or phonons, as the bare bands' conductivity masses, averaged over each edge's carriers at 300 K", "program": "The DFT code and BoltzTraP2 26.3.1"}, "notes": ["A carrier's mass is the harmonic mean over directions.", "The distance to the next band is the least at one k-point, among the states within 0.1 eV of the edge.", "Coordinates of k are in the reciprocal axes of the conventional cell.", "The remaining notes are on the crystal's structure and ground state.", "The gap in r²SCAN is typically 20 to 30% too narrow, by our tests."], "caution": "Some of these results are doubtful; see the notes after them.", "structure": {"cell": {"a": 9.518, "c": 8.95}, "sites": [["In", "18f", 0.0331, 0.2493, 0.6442], ["W", "3a", 0, 0, 0], ["O", "18f", 0.0167, 0.1766, 0.8813], ["O", "18f", 0.0193, 0.2186, 0.3945]], "relaxed_in": "r²SCAN", "starting_structure": "a measured one from the Crystallography Open Database"}, "values": {"electron_mass_mₑ": 0.28, "electron_masses_by_direction_mₑ": {"in the ab plane": 0.28, "along c": 0.28}, "electron_density_of_states_mass_mₑ": 0.27, "effective_density_of_conduction_states_at_300_K_per_cm3": 3.6e+18, "conduction_bottom_at": "Γ", "distance_to_the_next_conduction_band_eV": 0.93, "hole_mass_mₑ": 7.0, "hole_masses_by_direction_mₑ": {"in the ab plane": 8.0, "along c": 5.6}, "hole_density_of_states_mass_mₑ": 11, "effective_density_of_valence_states_at_300_K_per_cm3": 9.7e+20, "valence_top_at": "near k = (0.94, −0.82, 0.32)", "distance_to_the_next_valence_band_eV": 0.01}, "ground_state": {"method": "r²SCAN", "program": "dft", "energy_above_hull_meV_per_atom": 7, "magnetic_order": "none"}, "notes_on_the_results": {"notes": ["The valence band comes within 0.02 eV of its top at the zone-boundary point k = (0, 1, 0.5) too."], "on_the_method": {"known_error": "We have no test on bands as narrow as its holes', whose masses depend strongly on the functional, and whose real carriers often hop as small polarons, while in our tests the electrons' masses of 12 semiconductors were 8% off HSE06's."}}, "run_times": {"this_property": ["r²SCAN single point with band energies, 6 runs (19 atoms, 54 k-points): from 6 s (bands at 46 k-points) to 43 s (bands at 320 k-points) on 16 vCPUs, summing to 2.0 min.", "r²SCAN single point with band energies (19 atoms, 54 k-points, bands at 1 k-point): 5 s on 4 vCPUs (AMD EPYC).", "BoltzTraP2, band interpolation and Boltzmann transport (19 atoms, 8 bands, 464 irreducible k-points): 31 s on 4 vCPUs (AMD EPYC).", "Together these used 34 vCPU-minutes."]}}